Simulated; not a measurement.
{"formula": "BaC2O4", "space_group": "P-1", "property": "effective masses", "method": {"name": "r²SCAN without spin–orbit coupling or phonons, as the bare bands' conductivity masses, averaged over each edge's carriers at 300 K", "program": "The DFT code and BoltzTraP2 26.3.1"}, "notes": ["A carrier's mass is the harmonic mean over directions.", "The distance to the next band is the least at one k-point, among the states within 0.1 eV of the edge.", "Coordinates of k are in the reciprocal axes of the conventional cell.", "The remaining notes are on the crystal's structure and ground state.", "The gap in r²SCAN is typically 20 to 30% too narrow, by our tests."], "caution": "Some of these results are doubtful; see the notes after them.", "values": {"electron_mass_mₑ": 5.0, "electron_masses_by_direction_mₑ": {"at 25° from [10−1]": 3.4, "at 19° from [101]": 5.3, "at 7° from b": 8.1}, "electron_density_of_states_mass_mₑ": 5.7, "effective_density_of_conduction_states_at_300_K_per_cm3": 3.4e+20, "conduction_bottom_at": "zone-boundary point k = (0, 0.5, 0)", "distance_to_the_next_conduction_band_eV": 0.12, "hole_mass_mₑ": 3.3, "hole_masses_by_direction_mₑ": {"at 21° from [10−1]": 1.5, "at 18° from the normal to the ac plane": 5.7, "at 19° from [1−11]": 14}, "hole_density_of_states_mass_mₑ": 6.5, "effective_density_of_valence_states_at_300_K_per_cm3": 4.2e+20, "valence_top_at": "near k = (−0.42, 0.18, 0.35)", "distance_to_the_next_valence_band_eV": 0.11}, "structure": {"cell": {"a": 4.4, "b": 5.183, "c": 8.487, "alpha": 98.11, "beta": 92.24, "gamma": 93.36}, "sites": [["Ba", "2i", 0.1925, 0.9736, 0.2664], ["C", "2i", 0.3689, 0.4917, 0.56], ["C", "2i", 0.374, 0.3994, 0.021], ["O", "2i", 0.2312, 0.4611, 0.1443], ["O", "2i", 0.269, 0.2649, 0.5764], ["O", "2i", 0.2842, 0.7031, 0.6283], ["O", "2i", 0.3329, 0.1857, 0.9299]], "relaxed_in": "r²SCAN", "starting_structure": "a calculated one from the Open Quantum Materials Database"}, "ground_state": {"method": "r²SCAN", "program": "dft", "energy_above_hull_meV_per_atom": 77, "magnetic_order": "none"}, "notes_on_the_results": {"notes": ["The remaining notes are on the crystal's structure and ground state.", "The crystal's relaxation began in space group P-1 with 28 atoms in the primitive cell, and ended within 0.03 Å of a smaller cell in that group."], "on_the_method": {"known_error": "We have no test on bands as narrow as its electrons' and holes', whose masses depend strongly on the functional, and whose real carriers often hop as small polarons."}}, "run_times": {"this_property": ["r²SCAN single point with band energies, 5 runs (14 atoms, 60 k-points): from 9 s (bands at 308 k-points) to 13 s (bands at 320 k-points) on 16 vCPUs (AMD EPYC), summing to 53 s.", "r²SCAN single point with band energies (14 atoms, 60 k-points, bands at 1 k-point): 9 s on 4 vCPUs (AMD EPYC).", "BoltzTraP2, band interpolation and Boltzmann transport (14 atoms, 6 bands, 674 irreducible k-points): 15 s on 4 vCPUs (AMD EPYC).", "Together these used 16 vCPU-minutes."]}}